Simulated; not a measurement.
{"formula": "CaLaGa3OS6", "space_group": "P2_1", "property": "band gap", "method": {"name": "HSE06, without phonons or spin–orbit coupling, but for the values that name the coupling", "program": "dft", "known_error": "In our tests on 150 semiconductors to which it gave 1 to 4 eV, HSE06 missed the measured gap by 0.3 eV on average, and was up to about 1 eV too narrow in ionic ones."}, "notes": ["HSE06's band edges were sought on its k-mesh, at points where the ground state's bands lie at or near their edges, and where its own levels pointed to a narrower gap. So a place that symmetry doesn't fix is usually taken from those bands, and is only rough.", "Coordinates of k are in the reciprocal axes of the conventional cell."], "values": {"band_gap_eV": 3.81, "gap_type": "indirect, but nearly direct", "valence_top_at": "near k = (0, 0.46, 0.5)", "conduction_bottom_at": "Γ", "least_direct_gap_eV": 3.83, "least_direct_gap_at": "Γ", "band_gap_with_spin_orbit_eV": 3.8}, "structure": {"cell": {"a": 6.058, "b": 9.33, "c": 9.325, "beta": 90.11}, "sites": [["Ca", "2a", 0.0118, 0, 0.4059], ["La", "2a", 0.013, 0.3044, 0.1005], ["Ga", "2a", 0.4295, 0.0275, 0.1234], ["Ga", "2a", 0.4307, 0.2808, 0.3765], ["Ga", "2a", 0.5003, 0.1554, 0.7441], ["O", "2a", 0.2842, 0.1606, 0.2422], ["S", "2a", 0.2065, 0.7867, 0.6165], ["S", "2a", 0.2071, 0.5174, 0.8854], ["S", "2a", 0.2493, 0.2193, 0.5791], ["S", "2a", 0.2504, 0.488, 0.3196], ["S", "2a", 0.2541, 0.0852, 0.9141], ["S", "2a", 0.2521, 0.8232, 0.1857]], "relaxed_in": "r²SCAN", "starting_structure": "a calculated one from the Materials Project"}, "ground_state": {"method": "r²SCAN", "program": "dft", "energy_above_hull_meV_per_atom": 0, "band_gap_eV": 3.14, "magnetic_order": "none"}, "notes_on_the_results": {"notes": ["The gap with spin–orbit coupling is HSE06's, less the 0.01 eV that the coupling takes from the gap in r²SCAN on this structure."]}, "run_times": {"this_property": ["HSE06 single point with band energies (24 atoms, 12 k-points, bands at 9 k-points): 77 s on 16 vCPUs (AMD EPYC).", "r²SCAN+SOC single point with band energies (24 atoms, 16 k-points, with a search for the band edges over many further k-points): 2.9 min on 16 vCPUs (AMD EPYC).", "Together these used 67 vCPU-minutes.", "Of these, the runs added for a study of the band edges with spin–orbit coupling (methods run: r²SCAN+SOC) used 47 vCPU-minutes.", "A calculation may also rest on runs that weren't added for it."]}}